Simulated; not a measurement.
{"formula": "CePu2Br6", "space_group": "C2/m", "property": "magnetic ground state among collinear orders", "method": {"name": "r²SCAN+rVV10", "program": "dft", "known_error": "On compounds of Ce, Yb and the actinides in our tests, it told rightly whether a magnet has a net moment or is an antiferromagnet in 29 of 41, and gave moments to 30 of 43 that have no magnetic order."}, "notes": ["The moments are spins alone, and a site's is that within a sphere whose radius is about 0.4 of its atom's shortest bond.", "The polarisation is averaged over about 0.1 eV.", "r²SCAN leaves the 4f electron of trivalent Ce at the Fermi level, which can make an insulator a metal. A partly filled 4f shell has several states in r²SCAN, and a calculation can end in one that is up to 0.1 eV per atom above the lowest.", "A partly filled 5f shell has several states in r²SCAN, and a calculation can end in one that is up to 0.1 eV per atom above the lowest, with another gap and another ranking of the magnetic orders. In our tests, r²SCAN's volumes for metals with moments on plutonium ran from 6% too small to 10% too large.", "The moments on plutonium are the spins alone, without the orbital moment, which opposes the spin and is usually as large or larger. The real moments on plutonium, and their order, may be quite different, and in many such metals they vanish. With five 5f electrons plutonium's real moment is about 1 μB at most, and with six it is zero, so a larger spin here doesn't mean a larger real moment.", "Without a U, r²SCAN+rVV10 can turn an insulating oxide or halide with moments into a metal.", "r²SCAN+rVV10 can give a metal moments that are too large, or that the real one lacks, and can choose the wrong order.", "The moment on Ce is the spin alone, without the orbital moment, which opposes the spin and is usually larger."], "caution": "Some of these results are doubtful; see the notes after them.", "values": {"magnetic_order": "ferromagnetic", "kind_of_order_is_decided_in_this_method": false, "net_moment_μB_per_formula_unit": 14.0, "magnetisation_T": 0.56, "site_moments_μB": {"Ce": 1.4, "Pu": 5.32}, "spin_polarisation_at_fermi_level_percent": 100, "whole_band_gap_of_the_insulating_spin_eV": 4.14, "list_of_orders": null}, "structure": {"cell": {"a": 18.191, "b": 3.909, "c": 8.369, "beta": 102.4}, "sites": [["Ce", "2a", 0, 0, 0], ["Pu", "4i", 0.3194, 0, 0.6367], ["Br", "4i", 0.1686, 0, 0.0837], ["Br", "4i", 0.1553, 0, 0.6139], ["Br", "4i", 0.5096, 0, 0.2762]], "relaxed_in": "r²SCAN+rVV10", "starting_structure": "a calculated one from the Alexandria database"}, "ground_state": {"method": "r²SCAN+rVV10", "program": "dft", "energy_above_hull_meV_per_atom": 59}, "notes_on_the_results": {"notes": ["The crystal's relaxation moved far from the starting structure.", "The magnetic order is undecided, since the states that were compared may fill their orbitals differently. The values are for the one that ends lowest.", "This is the lowest state found from 20 collinear starts. Another order may be as low or lower, so the one that is given isn't established.", "Two rougher runs on one structure, from the same starting spins, ended 27 meV per atom apart, probably in different states of the electrons, so the differences between the crystal's magnetic orders are in doubt.", "The order is in doubt, and the final runs' difference needn't be a coupling of the spins.", "It is a half-metal, with its gap in the minority spin. Spin–orbit coupling, which is left out, splits the 5f bands of plutonium, and DFT can miss strong correlation in them, so the real states at the Fermi level may be quite different.", "Its bands and formation energy have no values with spin–orbit coupling, since the further runs for that didn't find the crystal's magnetic state again.", "The sizes of their spin moments in μB with the coupling, and in brackets without it, are: Ce 1.39 (1.29), Pu 5.13 (5.33), net 13.71 (10.73) per formula unit."]}}